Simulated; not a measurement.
{"property": "binding energies and charge levels of a defect pair", "host": "anatase TiO₂", "formula": "TiO2", "space_group": "I4_1/amd", "defect": "F on a site of O next to F on a site of O", "symbol": "F_O–F_O", "method": "The defects' values and the gaps are calculated by DFT, and not measured. The main ones are the hybrid HSE06's, with r²SCAN's beside them where those were obtained. The program is the DFT code, a plane-wave PAW code, at 420 eV, with one mean-value k-point in each supercell. In every functional the cell is held at r²SCAN's lattice, and the host's sites and the distances between them are r²SCAN's. At each charge r²SCAN relaxed many starts in the small cell (sites, bonds made or broken, spins and random moves), and the best of those in the main cell. HSE06 then relaxed the best few at the charges that might be stable, with further starts where a carrier might settle on one atom. Charged cells have Kumagai and Oba's correction (Phys. Rev. B 89, 195205), by our own code, with the static permittivity. Band edges are the perfect crystal's in the same functional, a hybrid's from a coarse mesh plus r²SCAN's change to a fine one, and they aren't shifted to the measured gap. As a check of the size, r²SCAN's lowest structures were relaxed again in the large cell. There is no spin–orbit coupling, dispersion term or vibrational energy. Each run's spin is collinear and fixed. Open shells with no net spin were tried only on dangling bonds in a covalent crystal, or where some moments had turned over by themselves. Holes on separate anions were mostly tried only with parallel spins, so their net spin is undecided.", "known_error": "Against 60 measured levels of pairs, most of them in Si and none a deep one in an oxide, this method's HSE06 missed by 0.09 eV on average and by at most 0.42, so close levels or spins may be in the wrong order, and 14 of the 60 came out metastable or at or beyond a band's edge. Against 18 measured binding energies HSE06 missed by 0.21 eV on average and by at most 0.74, nearly always binding too strongly. Other functionals' values weren't checked against measurements. Levels in wide-gap oxides and nitrides are probably less sure, since they move with the share of exact exchange. The large cell moved about 95% of r²SCAN's levels and bindings by 0.09 eV or less, though it tends to move a layered host's further. Searching 61 defects again, with three times the random moves, found a lower state in HSE06 for 5 of them, by 0.2 to 0.5 eV, and at 7 of 183 stable charges.", "definitions": "The two parts are nearest neighbours of their kinds of site, and an interstitial lies beside its partner or on an atom beside it. A binding energy is the separate parts' energy less the pair's, so it's positive where they attract. At a fixed charge the parts share it in the cheapest way that their counted states allow, which may leave a hole (h⁺) or an electron (e⁻) to the crystal. At a given Fermi level each has its own stable charge, and electrons come and go at that level. A neutral defect is the lowest of its neutral state and its charged ones with their carriers given to the crystal, at the band's edge or self-trapped. Each charge has the lowest sites, shape and spin that were found for it, so a level may join states on unlike sites. Levels are thermodynamic. Stable charges, structures and unlabelled values are HSE06's. A level at or just beyond an edge is of a localised state, and may lie inside the real gap, above all where HSE06's is too narrow. Another functional's values are for the same charges, from its own valence band, and may lie outside its own gap. They're left out where no such state was obtained in it, or its lowest isn't counted. A state isn't counted if a carrier has over 30% of its weight spread on the far half of the atoms, so shallow, hydrogen-like levels are missing, and such a donor or acceptor shows as charged across the gap. Nor is one in which the host breaks down at an extreme charge, by joining its anions with more holes than the parts bring or by further atoms leaving their sites, though most that have a milder charge's shape do count, as do most pairs with v_O at +2. Such states weren't searched in full. A state's energy is its cell's less the perfect cell's, with its electrons exchanged at the valence band's top and no reservoir for its atoms. Its nearest atoms are in Å from its middle. An atom's moment is the spin in its share of the cell, which can be a neighbour's dangling bond's. A small v is a vacancy.", "band_gap_eV": {"HSE06": 3.65, "r2SCAN": 2.53}, "binding_energies": {"at_fixed_charge": [{"reaction": "F_O(+1) + F_O(+1) → F_O–F_O(+2)", "binding_eV": {"HSE06": -0.06, "r2SCAN": -0.06, "r2SCAN_in_the_large_cell": -0.07}}], "by_fermi_level_in_HSE06": [{"fermi_level": "the host's own trapped hole's", "reaction": "F_O(+1) + F_O(+1) → F_O–F_O(+2)", "binding_eV": {"HSE06": -0.06}}, {"fermi_level": "mid-gap", "reaction": "F_O(+1) + F_O(+1) → F_O–F_O(+2)", "binding_eV": {"HSE06": -0.06}}, {"fermi_level": "the conduction band's bottom", "reaction": "F_O(+1) + F_O(+1) → F_O–F_O(+2)", "binding_eV": {"HSE06": -0.06}}], "between_neutral_defects_in_HSE06": {"binding_eV": {"HSE06": -0.06}, "with_their_carriers_in_the_crystal": ["F_O–F_O(+2)", "F_O(+1)"]}, "further_apart_in_r2SCAN": {"charge": 2, "about": "Some pairings beyond nearest neighbours, on the nearest pair's kinds of site, each relaxed once at its spin, with no search. A negative energy means that it's bound more strongly.", "pairings": [{"sites_apart_Å": 3.73, "energy_above_the_nearest_pair_eV": {"r2SCAN": -0.03}}, {"sites_apart_Å": 3.73, "energy_above_the_nearest_pair_eV": {"r2SCAN": -0.01}}, {"sites_apart_Å": 3.78, "energy_above_the_nearest_pair_eV": {"r2SCAN": -0.03}}, {"sites_apart_Å": 3.78, "energy_above_the_nearest_pair_eV": {"r2SCAN": 0.42}}, {"sites_apart_Å": 3.97, "energy_above_the_nearest_pair_eV": {"r2SCAN": 0.31}}, {"sites_apart_Å": 4.51, "energy_above_the_nearest_pair_eV": {"r2SCAN": -0.03}}]}}, "stable_charges_in_HSE06": [2], "charge_transition_levels": [], "parts_alone": {"F_O": {"stable_charges_in_HSE06": [1], "charge_transition_levels": []}}, "states": [{"method": "HSE06", "charge": 2, "stable_for_fermi_levels_eV": [0.0, 3.65], "net_spin_μB": 0, "structure": "One F lies on a 3-fold site of O, with 3 Ti at 2.07 to 2.22 Å and 2 O at 2.46 Å. One F lies on a 3-fold site of O, with 3 Ti at 2.08 to 2.17 Å and 2 O at 2.45 Å. Those two atoms are 3.06 Å apart.", "energy_eV": {"HSE06": -489.163}, "of_which_Kumagai_Oba_correction_eV": 0.085, "nearest_atoms": ["F 0.00 0.96 -1.19", "F 0.00 -0.96 1.19", "Ti 0.01 -1.10 -0.98", "Ti 0.00 3.00 -0.86", "Ti -2.05 -0.93 1.52", "Ti 2.05 -0.94 1.53", "Ti -0.01 1.00 -3.42", "O 1.85 -0.95 -0.42", "O -1.84 -0.95 -0.42", "O 0.00 -0.90 -2.80", "O 0.00 2.80 -2.82"], "next_state_found": {"method": "HSE06", "higher_by_eV": {"HSE06": 0.13}, "net_spin_μB": 0, "structure": "One F lies on a 3-fold site of O, with 3 Ti at 2.06 to 2.18 Å, 1 F at 2.41 Å and 1 O at 2.49 Å. One F lies on a 3-fold site of O, with 3 Ti at 2.06 to 2.18 Å, 1 F at 2.41 Å and 1 O at 2.49 Å. Those two atoms are 2.41 Å apart."}}, {"method": "HSE06", "charge": 1, "stable_for_fermi_levels_eV": null, "net_spin_μB": 1, "structure": "One F lies on a 3-fold site of O, with 3 Ti at 2.04 to 2.22 Å and 2 O at 2.43 to 2.52 Å. One F lies on a 3-fold site of O, with 3 Ti at 2.09 to 2.16 Å and 2 O at 2.50 to 2.52 Å. Those two atoms are 3.12 Å apart. Its largest moments, in μB, are 0.84 on Ti.", "energy_eV": {"HSE06": -485.379}, "of_which_Kumagai_Oba_correction_eV": 0.021}, {"method": "HSE06", "charge": 0, "stable_for_fermi_levels_eV": null, "net_spin_μB": 2, "structure": "One F lies on a 3-fold site of O, with 3 Ti at 2.07 to 2.14 Å and 2 O at 2.46 to 2.54 Å. One F lies on a 3-fold site of O, with 3 Ti at 2.11 to 2.12 Å and 2 O at 2.49 Å. Those two atoms are 3.09 Å apart. Its largest moments, in μB, are 0.78 on Ti and 0.69 on Ti.", "energy_eV": {"HSE06": -481.497}, "of_which_Kumagai_Oba_correction_eV": 0}], "search": {"charges_tried": [-2, -1, 0, 1, 2], "r2SCAN_relaxations_in_the_small_cell": 154, "r2SCAN_relaxations_in_the_main_cell": 8, "HSE06_relaxations": 11}, "host_crystal": {"lattice": "relaxed in r²SCAN", "primitive_cell_Å": ["-3.7778 0.0000 0.0000", "0.0000 -3.7778 0.0000", "1.8889 1.8889 4.7916"], "atoms_Å": ["Ti 0.0000 -0.9445 1.1979", "Ti -1.8889 -0.9445 3.5937", "O 0.0000 -2.8334 0.7885", "O -1.8889 0.9445 4.0031", "O 0.0000 -0.9445 3.1843", "O -1.8889 -0.9445 1.6073"], "static_permittivity_in_r2SCAN_xx_yy_zz": [57.0, 57.0, 27.0], "supercells": {"small": {"atoms": 72, "nearest_image_Å": 9.6}, "main": {"atoms": 162, "nearest_image_Å": 12.8, "matrix": [[2, -1, 2], [1, -2, -2], [4, 1, 1]], "k_point": [0.23, -0.23, -0.208]}, "large": {"atoms": 324, "nearest_image_Å": 16.5}}}, "notes_on_the_results": {"notes_with_values_in_HSE06_unless_they_name_another_method": ["In HSE06 the host traps a hole by itself, 0.51 eV from the band's edge, so a further one that a defect holds no more than 0.05 eV deeper isn't counted."]}, "run_times": ["search of many r²SCAN relaxations, four at a time, in the small cell, 7 runs (72 atoms): 248 to 881 s each on 16 vCPUs (AMD EPYC, Intel Xeon).", "r²SCAN relaxation, in the main cell, 15 runs: 55 to 263 s each on 8 vCPUs (AMD EPYC, Intel Xeon).", "HSE06 band edges, in the primitive cell (6 atoms): 9 s on 32 vCPUs (AMD EPYC).", "r²SCAN band edges, in the primitive cell, 2 runs (6 atoms): 6 to 23 s each on 32 vCPUs (AMD EPYC).", "HSE06 relaxation, in the main cell, 12 runs: 6 to 37 s each on one H100.", "r²SCAN relaxation, in the large cell, 2 runs: 5 to 6 s each on one H100."]}